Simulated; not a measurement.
{"property": "adsorption energy", "adsorbate": "MoO2Cl2", "adsorbate_name": "dichlorodioxomolybdenum", "adsorbate_formula": "Cl2MoO2", "surface": "a free sheet of graphene", "series": ["Adsorption of compounds of Mo on a free sheet of graphene, changing the ligands", "Adsorption of MoO2Cl2 on layered materials, changing the material"], "definition": "The energy of the slab with one adsorbate, less those of the relaxed clean slab and the free adsorbate, so that a negative one means binding. It has no zero-point, thermal or spin–orbit term.", "method": "Plane-wave PAW DFT, with a dipole correction and Gaussian smearing of 0.2 eV, extrapolated to none. r²SCAN+rVV10 relaxed the slabs at a cutoff of 570 eV with a shifted 3×3 mesh. rev-vdW-DF2 and RPBE-D3 are self-consistent single points on those structures, at 510 eV. D3 is the dftd3 library's, with zero damping for RPBE. The free adsorbate is in a box, at Γ with 0.01 eV of smearing. The DFT code's cutoffs are the middle of a smooth edge, and its single points have its search for lower electronic states. The slab's runs have no spin, and that with the adsorbate was tested for a magnetic state.", "slab": "The sheet has the bulk crystal's lattice, and one atom is held so that it can't drift. Its cell has 50 C, and one adsorbate on one side, which is 0.77 per nm².", "search": "The learned potential PET-MAD with D3 and another learned potential proposed poses from 208 starts and 48 further moves. DFT took a few steps in 10 trials, and went on to relax 4. The search was for the whole molecule, and didn't look for its reactions, whose products may lie much lower. Starts were put in contact, so a barrier may lie between the gas and a structure here.", "known_errors": "Against 9 measured energies of hydrocarbons, N₂ and CO on graphite or graphene, r²SCAN+rVV10 passed our check. It missed them by 0.01 eV on average (3% of their mean), and changes between like cases by 0.02 eV (7%). The other methods' errors in the energies were 6% in rev-vdW-DF2 and 6% in RPBE-D3. None of those adsorbates had Cl or Mo, so this case counts as unchecked. In 76 adsorptions of molecules on silicon and, less often, its oxide and nitride, mostly weak ones, the mean differences from our values corrected to CCSD(T) were 8% (0.05 eV) for r²SCAN+rVV10, 10% for rev-vdW-DF2, 12% for ωB97M-V, 15% for RPBE-D3 and 17% for HSE06-D3. In 70 random cases, two searches that were at least as thorough as this one differed by over 0.05 eV in five (by up to 1.2 eV, or about 50%), and in a sixth only one of them found a minimum with the molecule whole. So a lower structure is missed in a few per cent or more. In 25 cases, 1.3 to 2 times the area moved the energy by 0.02 eV on average (1%), and 0.19 at most. In 27 cases on nine crystalline faces, a slab half as thick again moved it by 0.01 eV on average (1%) and 0.08 at most, but on rutile TiO₂(110) the thickness moved it by up to 0.3 eV (12%).", "adsorption_energy_eV": {"r²SCAN+rVV10": -0.39, "rev-vdW-DF2": -0.36, "RPBE-D3": -0.4}, "agreement": "The 3 functionals agree on the sign. They span 0.04 eV, or 10% of r²SCAN+rVV10's value.", "in_r²SCAN+rVV10": {"geometry": {"about": "A bond here is a distance within 0.4 Å of the sum of two covalent radii, or 0.3 Å with H.", "binding": "No atom of it is within bonding distance of the surface, and it has no ordinary hydrogen bond.", "pair_that_comes_nearest_to_a_bond_ang": {"adsorbate Mo to surface C": 3.86}, "height_of_its_lowest_O_over_the_outermost_C_ang": 3.0, "its_most_changed_bonds_free_and_adsorbed_ang": {"Mo–O": [[1.675, 1.679], [1.675, 1.676]], "Mo–Cl": [[2.249, 2.252], [2.249, 2.252]]}, "largest_move_in_the_slab_but_for_H_ang": {"C": 0.03}, "shortest_distance_to_its_periodic_images_ang": 8.56}, "parts_of_the_energy_eV": {"straining_the_slab": 0.0, "straining_the_adsorbate": 0.0, "joining_the_two_in_those_shapes": -0.39}, "rVV10's_term_within_the_whole_eV": -0.26, "bader_charges_e": {"net_on_the_adsorbate's_atoms": -0.04}, "dipole_of_the_free_adsorbate_debye": 1.22, "work_function_clean_and_covered_eV": [4.27, 4.86], "vibrations": {"about": "Harmonic and unscaled. The slab is fixed. Modes against the surface are rough, and those under 100 cm⁻¹ aren't listed.", "free_per_cm": [1036, 1007, 458, 440, 344, 240, 207, 177, 117], "adsorbed_per_cm": [1025, 999, 453, 418, 343, 238, 204, 174, 113], "change_of_zero_point_energy_on_adsorption_eV": 0.01}, "structure": {"about": "In Å, from the slab's nearest atom, with z along the outward normal.", "cell_ang": [[12.274, 0.0, 0.0], [-6.137, 10.629, 0.0], [0.0, 0.0, 21.0]], "adsorbate": ["Mo 0.00 -2.51 3.85", "O 0.12 -1.06 3.01", "O 0.04 -2.12 5.48", "Cl 1.77 -3.82 3.37", "Cl -1.95 -3.52 3.38"], "nearest_atoms_of_the_slab": ["C 0.00 0.00 0.00", "C 1.23 -0.71 0.00", "C -1.23 -0.71 0.00", "C 1.23 -2.13 0.00", "C -1.23 -2.13 0.00", "C 2.45 -4.25 0.00", "C -2.46 -2.83 -0.01", "C 0.00 -2.83 0.00", "C -2.46 -4.25 0.00", "C 2.45 -2.83 0.00", "C 1.23 -4.96 0.00", "C -1.23 -4.96 0.00", "C 0.00 -4.25 0.00", "C 0.00 1.42 0.01"]}}, "orbital_levels_from_the_vacuum_eV": {"about": "An empty level within 1.2 eV of the vacuum is left out.", "r²SCAN+rVV10": {"free_adsorbate": {"highest_filled": -8.68, "lowest_empty": -4.51}}}, "runs_below": "They are those on the slab with its adsorbate, and any that ran out of memory. The references' had like inputs, and are left out with their warnings. The first steps were stopped after six on purpose, which the DFT code can call a failure.", "run_times": ["relaxations with a learned potential, and not DFT (55 atoms): 21 s on one shared H100.", "search for poses with the learned potential PET-MAD-S 1.6.0 and D3 (55 atoms): 842 s on 16 vCPUs (AMD EPYC).", "r²SCAN+rVV10 first steps from several poses in the DFT code, 3 runs (55 atoms): 224 to 531 s each on 8 vCPUs (AMD EPYC).", "r²SCAN+rVV10 relaxation, 4 runs (55 atoms): 290 to 472 s each on 8 vCPUs (AMD EPYC).", "r²SCAN+rVV10 forces at displaced structures, for vibrations, in the DFT code (55 atoms): 1,398 s on 8 vCPUs (AMD EPYC).", "r²SCAN+rVV10 single point, 2 runs (55 atoms): 156 to 485 s each on 8 vCPUs (AMD EPYC).", "rev-vdW-DF2 and RPBE single points (55 atoms): 79 s on 8 vCPUs (AMD EPYC)."]}